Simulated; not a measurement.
{"formula": "Ba2SrIn2As4", "space_group": "C2/m", "property": "spin–orbit splittings at the band edges", "method": {"name": "r²SCAN with spin–orbit coupling", "program": "dft", "known_error": "In our tests on 11 semiconductors with no atom heavier than tellurium, r²SCAN's split-off energies were typically 5% under the measured ones (in Carrier and Wei, arXiv:cond-mat/0403409), while its gaps are usually too narrow, and its spin splittings have had only one test against measurement (Sakano et al., arXiv:1205.3005)."}, "notes": ["The bands, and so the gap, were made self-consistent with spin–orbit coupling, with no atom moved.", "The crystal has an inversion, which with time reversal keeps every level twofold, so no band's spins are split.", "Coordinates of k are in the reciprocal axes of the conventional cell."], "caution": "The crystal's structure or ground state is in some doubt; see the notes after the results.", "values": {"r²SCAN_gap_without_the_coupling_eV": 0.47, "r²SCAN_gap_with_the_coupling_eV": 0.46, "valence_top_at": "near k = (1, 0.08, 0)", "conduction_bottom_at": "zone-boundary point k = (1, 0, −0.5)", "valence_spin_splitting_meV": 0, "valence_spin_splitting_coefficient_α_eV_Å": 0, "conduction_spin_splitting_meV": 0, "conduction_spin_splitting_coefficient_α_eV_Å": 0}, "structure": {"cell": {"a": 16.618, "b": 4.342, "c": 7.875, "beta": 109.09}, "sites": [["Ba", "4i", 0.1242, 0, 0.5487], ["Sr", "2a", 0, 0, 0], ["In", "4i", 0.332, 0, 0.0136], ["As", "4i", 0.214, 0, 0.2047], ["As", "4i", 0.4771, 0, 0.2695]], "relaxed_in": "r²SCAN+rVV10", "starting_structure": "a calculated one from the Alexandria database"}, "ground_state": {"method": "r²SCAN+rVV10", "program": "dft", "energy_above_hull_meV_per_atom": 14, "magnetic_order": "none"}, "notes_on_the_results": {"notes": ["Without the coupling, neither edge is a threefold level that lies clear of the other bands, so no split-off energy is given.", "The remaining notes are on the crystal's structure and ground state.", "In r²SCAN+rVV10, a gap as narrow as this crystal's is often half the real one, or less."]}, "run_times": {"this_property": ["r²SCAN single point, 2 runs (9 atoms): 8 s (36 k-points) and 23 s (160 k-points) on 4 vCPUs (AMD EPYC).", "r²SCAN single point with band energies (9 atoms, 96 k-points, bands at 141 k-points): 12 s on 16 vCPUs (AMD EPYC).", "r²SCAN single point with band energies, 2 runs (9 atoms, 96 k-points): 15 s (bands at 15 k-points) and 21 s (bands at 30 k-points) on 4 vCPUs (AMD EPYC).", "r²SCAN+SOC single point with band energies (9 atoms, 60 k-points, with a search for the band edges over many further k-points): 16 s on 16 vCPUs (AMD EPYC).", "Together these used 12 vCPU-minutes."]}}